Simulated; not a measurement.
{"formula": "C24H16Cl4I2N4O4Ru2", "space_group": "P-1", "property": "Bader charges", "method": {"name": "r²SCAN+rVV10, with Bader's analysis of the density", "program": "our DFT code", "known_error": "In our tests on over 100 crystals, our DFT code's and VASP's mean charges of an element differed by 0.01 e in the median, and by about 0.3 e at most, in perchlorates, where our DFT code's match a calculation with all the electrons."}, "notes": ["Sites are numbered by element in the order of the structure's list, and are given only where an element's atoms differ by 0.05 e or more.", "A Bader charge is not an oxidation state: in a salt it's usually smaller, and in an alloy it also counts how the atoms share the space.", "Our own script averages the atoms' charges, and gives any maximum of the density on a bond between two like atoms of a non-metal or metalloid to those atoms.", "The values leave out spin–orbit coupling.", "The remaining notes are on the crystal's structure and ground state.", "In a crystal of molecules, the gap in r²SCAN+rVV10 was typically 35 to 45% narrower than by G₀W₀ in our tests."], "structure": {"cell": {"a": 6.629, "b": 9.339, "c": 12.88, "alpha": 71.04, "beta": 80.44, "gamma": 84.08}, "sites": [["N", "2i", 0.0863, 0.2748, 0.1627], ["N", "2i", 0.4081, 0.2022, 0.2701], ["H", "2i", 0.0816, 0.6087, 0.2102], ["H", "2i", 0.1269, 0.7912, 0.9114], ["H", "2i", 0.2288, 0.3447, 0.8826], ["H", "2i", 0.2445, 0.806, 0.5664], ["H", "2i", 0.337, 0.5521, 0.9421], ["H", "2i", 0.3366, 0.5563, 0.2862], ["H", "2i", 0.3787, 0.9624, 0.6582], ["H", "2i", 0.3842, 0.5365, 0.5988], ["Ru", "2i", 0.2757, 0.0717, 0.1942], ["C", "2i", 0.0338, 0.5223, 0.1819], ["C", "2i", 0.0837, 0.7007, 0.8854], ["C", "2i", 0.1298, 0.9645, 0.1343], ["C", "2i", 0.1453, 0.3842, 0.1973], ["C", "2i", 0.1409, 0.452, 0.8689], ["C", "2i", 0.2014, 0.5659, 0.9025], ["C", "2i", 0.3245, 0.3445, 0.2559], ["C", "2i", 0.3653, 0.7589, 0.6168], ["C", "2i", 0.4009, 0.4417, 0.3003], ["C", "2i", 0.4411, 0.8478, 0.6676], ["C", "2i", 0.4437, 0.6108, 0.6347], ["C", "2i", 0.458, 0.9029, 0.2294], ["O", "2i", 0.0308, 0.8936, 0.1067], ["O", "2i", 0.43, 0.2005, 0.7465], ["I", "2i", 0.0085, 0.656, 0.4542], ["Cl", "2i", 0.0578, 0.991, 0.3679], ["Cl", "2i", 0.4913, 0.1941, 0.0251]], "relaxed_in": "r²SCAN+rVV10", "starting_structure": "a measured one from the Crystallography Open Database"}, "values": {"mean_charges_e": {"N": -1.3, "H": 0.1, "Ru": 1.21, "C": 0.34, "O": -1.19, "I": -0.05, "Cl": -0.56}, "charges_of_unlike_sites_e": {"C1": 0.0, "C2": 0.52, "C3": 1.04, "C4": 0.51, "C5": -0.01, "C6": 0.0, "C7": 0.51, "C8": 0.0, "C9": 0.0, "C10": 0.53, "C11": -0.01, "C12": 1.04, "Cl1": -0.53, "Cl2": -0.59}, "mean_basin_volumes_Å3": {"N": 11.7, "H": 6.3, "Ru": 12.9, "C": 10.3, "O": 20.9, "I": 46.5, "Cl": 31.6}}, "ground_state": {"method": "r²SCAN+rVV10", "program": "our DFT code", "energy_above_hull_meV_per_atom": 210, "magnetic_order": "none"}, "notes_on_the_results": {"notes": ["The basins leave out 3% of the cell, where the density is under 0.001 electrons per bohr³."]}, "run_times": {"this_property": ["Our DFT code, r²SCAN+rVV10 single point with Bader charges (56 atoms, 60 k-points): 32 s on 16 vCPUs (AMD EPYC)."]}}